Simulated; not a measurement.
{"formula": "MgFeGe", "space_group": "P4/nmm", "property": "electric field gradients and quadrupole couplings", "method": {"name": "r²SCAN", "program": "dft", "known_error": "In our tests on 74 crystals, none a known magnet or with a U, 83 quadrupole couplings lay typically 10% from the measured ones, but small ones can be far off, and in four salts with nearly degenerate d orbitals Fe's Mössbauer splittings were mostly 1.6 to 3 times too large."}, "notes": ["The gradients are for atoms at rest. Vzz is the tensor's principal value of largest size. A coupling is the size of eQVzz/h, for the isotope's tabulated quadrupole moment Q (Stone, IAEA, INDC(NDS)-0833, 2021).", "The gradients are those of the magnetic state, whose order, uneven filling of the orbitals or slight distortion can give a site a gradient or an asymmetry that the structure's symmetry forbids. Where it makes a site's atoms differ, the largest is given. An NQR line leaves out the hyperfine field of that order, which would split it.", "The remaining notes are on the crystal's structure and ground state.", "r²SCAN puts the magnetic metals Cr, Fe and Co too low in energy beside many of their compounds, so one that has been made can seem unstable, most of all where that element is among its competing phases.", "r²SCAN can give a metal moments that are too large, or that the real one lacks, and can choose the wrong order."], "caution": "Some of these results are doubtful; see the notes after them.", "values": {"sites": {"Mg": {"Vzz_1e21_V_per_m2": -1.04, "asymmetry": 0.0, "Vzz_axis": "along c (towards a neighbouring Ge)", "isotope": "25Mg", "quadrupole_coupling_size_MHz": 4.99, "highest_NQR_line_MHz": 1.5}, "Fe": {"Vzz_1e21_V_per_m2": 0.6, "asymmetry": 0.0}, "Ge": {"Vzz_1e21_V_per_m2": -3.5, "asymmetry": 0.0, "isotope": "73Ge", "quadrupole_coupling_size_MHz": 16.6, "highest_NQR_line_MHz": 2.77}}}, "structure": {"origin_choice": 2, "cell": {"a": 3.816, "c": 6.598}, "sites": [["Mg", "2c", 0.25, 0.25, 0.3361], ["Fe", "2a", 0.75, 0.25, 0], ["Ge", "2c", 0.25, 0.25, 0.753]], "relaxed_in": "r²SCAN", "starting_structure": "a calculated one, made by putting other elements into a structure from the Materials Project or the Crystallography Open Database and relaxing it with the learned potential PET-OMat"}, "ground_state": {"method": "r²SCAN", "program": "dft", "energy_above_hull_meV_per_atom": 43, "magnetic_order": "ferromagnetic"}, "notes_on_the_results": {"notes": ["At Fe and Ge, a coarser mesh of k-points may change the gradient by up to a quarter, or by 0.04 × 10²¹ V/m² where it is small."]}, "run_times": {"this_property": ["r²SCAN single point with electric field gradients, 2 runs (6 atoms, spin-polarised): 24 s (1,960 k-points) and 52 s (4,050 k-points) on 16 vCPUs (AMD EPYC)."]}}